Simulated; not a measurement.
{"formula": "Sr6Pd2N", "space_group": "P2_1/c", "property": "magnetic ground state among collinear orders", "method": {"name": "r²SCAN", "program": "dft", "known_error": "On metals with no moment on V to Ni or in an f shell in our tests, it told rightly whether a magnet has a net moment or is an antiferromagnet in 4 of 7, gave moments to 7 of 18 that have no magnetic order, and made weak magnets' moments several times too large. Its competing phases and elements may have used any of our builds. Put on one zero, their energies agreed within 0.13 meV per atom in nine of ten, but about one magnetic run in fifty ended in another state."}, "notes": ["The moments are spins alone, and a site's is that within a sphere whose radius is about 0.4 of its atom's shortest bond."], "caution": "Some of these results are doubtful; see the notes after them.", "values": {"magnetic_order": "ferromagnetic", "kind_of_order_is_decided_in_this_method": false, "net_moment_μB_per_formula_unit": 0.43, "magnetisation_T": 0.017, "site_moments_μB": {"N": 0.03}, "spin_polarisation_at_fermi_level_percent": -25, "list_of_orders": [{"order": "parallel spins", "energy_meV_per_magnetic_atom": 0}, {"order": "no moments", "energy_meV_per_magnetic_atom": 15.1}]}, "structure": {"cell": {"a": 7.153, "b": 8.009, "c": 12.401, "beta": 124.46}, "sites": [["Sr", "4e", 0.1147, 0.0385, 0.2364], ["Sr", "4e", 0.2122, 0.7074, 0.0601], ["Sr", "4e", 0.3615, 0.156, 0.061], ["Pd", "4e", 0.2885, 0.1045, 0.751], ["N", "2a", 0, 0, 0]], "relaxed_in": "r²SCAN", "starting_structure": "a calculated one from the Alexandria database"}, "ground_state": {"method": "r²SCAN", "program": "dft", "energy_above_hull_meV_per_atom": 29}, "notes_on_the_results": {"notes": ["By their coarse meshes of k-points, the list's energies can be several meV off.", "The polarisation is averaged over about 0.1 eV, and is negative since it favours the minority spin.", "The magnetic order is undecided, since no order with opposed spins was tried. The values are for parallel spins. DFT often gives a metal weak moments that the real one lacks, so this one's may not be real.", "This is the lowest state found from two collinear starts. The list's distances and energies, per N, are from rougher runs with fewer k-points, on the structure relaxed from parallel spins. With the full k-points, and relaxed only where that promised a gain, the best other state lies 13.8 meV per N higher. Most of the moment lies outside the spheres of the atoms that count as magnetic, so these energies aren't couplings between those atoms' spins."]}}